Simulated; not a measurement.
{"formula": "RbVBr3", "space_group": "P6_3cm", "property": "phonon spectrum", "method": {"name": "harmonic phonons by finite displacements in r²SCAN+U+rVV10", "program": "The DFT code for the forces and phonopy 4.13 for the interpolation, with our own scripts for the force constants and sums", "known_error": "In our tests of r²SCAN on magnetic insulators, mostly with a U, the highest optical frequency at Γ, without any longitudinal shift, was typically 1% from the measured one and at worst 35% (17 crystals), and the entropy, which lacks the spins' part, up to 22% too low (4)."}, "notes": ["The force constants are from frozen waves at 4 distinct wavevectors, on a superlattice that is at least 12 Å across.", "Its magnetic state has less symmetry than its space group, as has any distortion that comes with it, which can split modes, and where it makes two kinds of one named point, the softer is listed.", "The LO–TO splitting is from Born charges and ε∞ found by perturbation theory with PBEsol+U, on the crystal as relaxed in PBEsol+U, with a U of 2.4 eV on V, so the longitudinal modes and the highest frequency are less sure than the rest.", "The optical frequencies at Γ are without the shift of the longitudinal modes.", "The sums over the modes are given whether or not the crystal survives to each temperature, and leave out anharmonicity, thermal expansion and the spins' part.", "An instability between the calculated wavevectors could be missed, as could a weak one to a uniform strain.", "The Debye temperature is that of a Debye spectrum with the same mean frequency, and can lie far from the usual one, which rests on the sound waves.", "The dispersion's lines are in the reciprocal axes of the conventional cell, and run from Γ up to the wave that doubles the primitive cell. A point with * is interpolated, which is least sure for the lowest branches, and can make a real mode imaginary. At ζ = 0 the longitudinal modes have their shift for that direction. The moments make some equivalent directions unlike. Each line is only one of those, and its indices don't say which.", "The remaining notes are on the crystal's structure and ground state.", "In our tests on five chlorides and bromides, the gap in r²SCAN with a U was up to 1.5 eV too narrow.", "r²SCAN+U+rVV10 can choose the wrong magnetic order, or give one to a crystal that really has none."], "caution": "Some of these results are doubtful; see the notes after them.", "values": {"has_imaginary_modes": null, "highest_frequency_cm-1": 260, "optical_frequencies_at_gamma_cm-1": [4, 14, 21, 36, 37, 39, 39, 39, 39, 44, 45, 47, 47, 48, 48, 53, 53, 55, 58, 58, 58, 60, 60, 61, 61, 70, 72, 73, 81, 83, 85, 85, 86, 86, 86, 86, 96, 96, 97, 97, 98, 98, 99, 99, 99, 99, 103, 103, 104, 104, 105, 105, 106, 106, 116, 117, 126, 138, 139, 139, 139, 140, 146, 146, 146, 146, 163, 164, 172, 208, 208, 209, 209, 209, 209, 212, 212, 213, 247, 247, 248, 249, 253, 253, 253, 253, 257], "highest_longitudinal_frequency_at_gamma_cm-1": 258, "frequencies_at_zone_boundary_cm-1": {"M": [5, 7, 12, 25, 26, 32, 32, 33, 35, 39, 39, 40, 41, 41, 42, 42, 44, 52, 52, 53, 56, 56, 57, 60, 60, 60, 62, 72, 74, 74, 79, 79, 82, 82, 85, 85, 87, 88, 89, 95, 96, 97, 97, 98, 98, 98, 99, 99, 102, 103, 103, 104, 104, 104, 105, 106, 107, 119, 120, 120, 138, 139, 139, 139, 140, 140, 147, 147, 152, 165, 168, 168, 208, 209, 209, 209, 209, 209, 212, 212, 213, 246, 247, 247, 248, 253, 253, 259, 259, 260], "A": [31, 31, 31, 31, 42, 42, 42, 42, 44, 44, 49, 49, 49, 49, 53, 53, 55, 55, 55, 55, 55, 55, 58, 58, 59, 59, 59, 59, 62, 62, 62, 62, 67, 67, 68, 68, 81, 81, 83, 83, 86, 86, 102, 102, 102, 102, 106, 106, 106, 106, 108, 108, 108, 108, 122, 122, 122, 122, 126, 126, 126, 126, 130, 130, 130, 130, 153, 153, 153, 153, 161, 161, 228, 228, 228, 228, 230, 230, 230, 230, 235, 235, 235, 235, 237, 237, 237, 237, 248, 248], "L": [33, 33, 35, 35, 39, 39, 39, 39, 44, 44, 47, 47, 49, 49, 52, 52, 53, 53, 54, 54, 57, 57, 58, 58, 60, 60, 61, 61, 63, 63, 64, 64, 65, 65, 69, 69, 82, 82, 83, 83, 84, 84, 102, 102, 105, 105, 105, 105, 107, 107, 108, 108, 108, 108, 123, 123, 123, 123, 124, 124, 127, 127, 127, 127, 131, 131, 154, 154, 157, 157, 157, 157, 229, 229, 229, 229, 229, 229, 231, 231, 231, 231, 233, 233, 239, 239, 243, 243, 243, 243]}, "dispersion_cm-1": {"(ζ, 0, 0)": {"ζ = 0": [0, 0, 0, 4, 14, 21, 36, 37, 39, 39, 39, 40, 44, 45, 47, 47, 48, 48, 53, 53, 55, 58, 58, 60, 60, 60, 61, 70, 72, 73, 79, 81, 83, 85, 85, 86, 86, 86, 86, 96, 96, 97, 97, 98, 98, 99, 99, 99, 99, 103, 103, 104, 104, 105, 105, 106, 106, 116, 117, 126, 138, 139, 139, 139, 140, 146, 146, 146, 146, 163, 164, 172, 208, 208, 209, 209, 209, 209, 212, 212, 213, 247, 248, 249, 253, 253, 253, 253, 257, 258], "ζ = 1/4*": [4, 5, 13, 13, 22, 25, 34, 36, 38, 39, 39, 39, 40, 41, 44, 44, 51, 52, 53, 54, 55, 57, 58, 59, 59, 61, 62, 71, 72, 73, 79, 81, 83, 83, 84, 86, 86, 88, 88, 96, 96, 96, 97, 97, 98, 98, 99, 101, 102, 102, 103, 104, 104, 105, 105, 106, 107, 117, 118, 124, 139, 139, 139, 140, 141, 142, 142, 149, 150, 164, 165, 171, 208, 208, 209, 209, 209, 209, 212, 212, 213, 247, 248, 248, 249, 251, 255, 257, 258, 258], "ζ = 1/2": [5, 7, 12, 25, 26, 32, 32, 33, 35, 39, 39, 40, 41, 41, 42, 42, 44, 52, 52, 53, 56, 56, 57, 60, 60, 60, 62, 72, 74, 74, 79, 79, 82, 82, 85, 85, 87, 88, 89, 95, 96, 97, 97, 98, 98, 98, 99, 99, 102, 103, 103, 104, 104, 104, 105, 106, 107, 119, 120, 120, 138, 139, 139, 139, 140, 140, 147, 147, 152, 165, 168, 168, 208, 209, 209, 209, 209, 209, 212, 212, 213, 246, 247, 247, 248, 253, 253, 259, 259, 260]}, "(ζ, ζ, 0)": {"ζ = 0": [0, 0, 0, 4, 14, 21, 36, 37, 39, 39, 39, 40, 44, 45, 47, 47, 48, 48, 53, 53, 55, 58, 58, 60, 60, 60, 61, 70, 72, 73, 79, 81, 83, 85, 85, 86, 86, 86, 86, 96, 96, 97, 97, 98, 98, 99, 99, 99, 99, 103, 103, 104, 104, 105, 105, 106, 106, 116, 117, 126, 138, 139, 139, 139, 140, 146, 146, 146, 146, 163, 164, 172, 208, 208, 209, 209, 209, 209, 212, 212, 213, 247, 248, 249, 253, 253, 253, 253, 257, 258], "ζ = 1/3*": [6, 6, 12, 26, 27, 27, 33, 34, 34, 40, 40, 40, 41, 41, 42, 47, 47, 49, 50, 53, 53, 56, 56, 57, 59, 62, 62, 76, 76, 77, 77, 78, 78, 85, 85, 85, 88, 88, 88, 96, 97, 97, 97, 97, 98, 98, 99, 99, 103, 103, 103, 103, 104, 104, 105, 106, 106, 120, 120, 120, 138, 138, 138, 139, 139, 140, 149, 149, 150, 167, 167, 167, 209, 209, 209, 209, 209, 209, 212, 212, 213, 247, 247, 247, 250, 250, 251, 260, 260, 260], "ζ = 1/2": [5, 7, 12, 25, 26, 32, 32, 33, 35, 39, 39, 40, 41, 41, 42, 42, 44, 52, 52, 53, 56, 56, 57, 60, 60, 60, 62, 72, 74, 74, 79, 79, 82, 82, 85, 85, 87, 88, 89, 95, 96, 97, 97, 98, 98, 98, 99, 99, 102, 103, 103, 104, 104, 104, 105, 106, 107, 119, 120, 120, 138, 139, 139, 139, 140, 140, 147, 147, 152, 165, 168, 168, 208, 209, 209, 209, 209, 209, 212, 212, 213, 246, 247, 247, 248, 253, 253, 259, 259, 260]}, "(0, 0, ζ)": {"ζ = 0": [0, 0, 0, 4, 14, 21, 36, 37, 39, 39, 39, 39, 45, 47, 47, 48, 48, 53, 53, 55, 58, 58, 58, 58, 60, 60, 61, 61, 70, 73, 73, 81, 83, 85, 85, 86, 86, 86, 86, 96, 96, 97, 97, 98, 98, 99, 99, 99, 99, 103, 103, 104, 104, 105, 105, 106, 106, 116, 117, 126, 138, 139, 139, 139, 140, 146, 146, 146, 146, 163, 164, 172, 208, 208, 209, 209, 209, 209, 212, 212, 237, 247, 247, 248, 249, 253, 253, 253, 253, 257], "ζ = 1/4*": [13, 13, 35, 37, 37, 38, 39, 39, 39, 44, 44, 45, 45, 45, 45, 47, 50, 51, 51, 56, 56, 57, 59, 60, 61, 61, 62, 62, 64, 68, 69, 69, 70, 73, 73, 73, 73, 78, 79, 100, 100, 100, 100, 103, 103, 103, 103, 105, 105, 105, 105, 105, 106, 110, 110, 112, 114, 114, 114, 114, 134, 134, 140, 140, 140, 140, 144, 145, 150, 160, 161, 169, 216, 216, 216, 216, 216, 216, 222, 222, 241, 242, 242, 245, 246, 247, 247, 247, 247, 254], "ζ = 1/2": [31, 31, 31, 31, 42, 42, 42, 42, 44, 44, 49, 49, 49, 49, 53, 53, 55, 55, 55, 55, 55, 55, 58, 58, 59, 59, 59, 59, 62, 62, 62, 62, 67, 67, 68, 68, 81, 81, 83, 83, 86, 86, 102, 102, 102, 102, 106, 106, 106, 106, 108, 108, 108, 108, 122, 122, 122, 122, 126, 126, 126, 126, 130, 130, 130, 130, 153, 153, 153, 153, 161, 161, 228, 228, 228, 228, 230, 230, 230, 230, 235, 235, 235, 235, 237, 237, 237, 237, 248, 248]}}, "density_of_states": {"bin_width_cm-1": 20, "percent_of_modes": [1, 9, 17, 13, 7, 17, 7, 6, 2, 0, 5, 6, 8]}, "mean_frequency_cm-1": 114, "mean_frequency_by_element_cm-1": {"Rb": 52, "V": 201, "Br": 106}, "debye_temperature_of_the_mean_frequency_K": 219, "widest_gap_cm-1": 36, "branch_groups": [{"branches": 72, "range_cm-1": [0, 172], "kinetic_energy_percent": {"Br": 70, "Rb": 25}}, {"branches": 18, "range_cm-1": [208, 260], "kinetic_energy_percent": {"V": 79, "Br": 20}}], "zero_point_energy_meV_per_atom": 21.2, "vibrational_free_energy_meV_per_atom": {"50 K": 19, "100 K": 11, "200 K": -18, "298 K": -60, "600 K": -231, "1000 K": -517}, "vibrational_entropy_J_per_K_mol_atoms": {"50 K": 9.4, "100 K": 20.7, "200 K": 35.7, "298 K": 45.1, "600 K": 62.3, "1000 K": 74.9}, "isochoric_heat_capacity_J_per_K_mol_atoms": {"50 K": 12.8, "100 K": 19.5, "200 K": 23.2, "298 K": 24.1, "600 K": 24.7, "1000 K": 24.9}, "isochoric_specific_heat_at_298_K_J_per_g_K": 0.321, "mean_on_site_force_constant_N_per_m": {"Rb": 15, "V": 134, "Br": 65}, "rms_displacement_along_one_axis_at_298_K_Å": null, "rms_displacement_along_one_axis_at_0_K_Å": null, "rms_displacement_by_axis_at_298_K_Å": null}, "structure": {"cell": {"a": 12.774, "c": 6.287}, "sites": [["Rb", "6c", 0.3342, 0, 0], ["V", "2a", 0, 0, 0.2056], ["V", "4b", "1/3", "2/3", 0.2742], ["Br", "6c", 0.1656, 0, 0.455], ["Br", "12d", 0.1679, 0.5008, 0.5245]], "relaxed_in": "r²SCAN+U+rVV10 (U = 1 eV on V)", "starting_structure": "a measured one from the Crystallography Open Database"}, "ground_state": {"method": "r²SCAN+U+rVV10", "program": "dft", "energy_above_hull_meV_per_atom": 0, "magnetic_order": "antiferromagnetic"}, "notes_on_the_results": {"notes": ["The mode of 4 cm⁻¹ at Γ is within the calculation's noise of zero, and so might be imaginary.", "The zone's boundary is listed only where a wave doubles the cell. The softest mode there has 76% of its kinetic energy on Br and 16% on V, and moves the atoms mostly along c.", "A mode at Γ or on the zone's boundary is too soft, beside the calculation's noise, to be sure of its frequency or that it's real, so the displacements are unsettled and may be far off, and the sums at 50 to 200 K are less sure than the rest.", "The forces are those of its calculated antiferromagnetic order at 0 K."]}, "run_times": {"this_property": ["r²SCAN+U+rVV10 single point, 136 runs (spin-polarised): from 62 s (30 atoms, 72 k-points) to 8.3 min (60 atoms, 36 k-points) on 16 vCPUs, summing to 7.9 h.", "PBEsol+U single point (30 atoms, 16 k-points, spin-polarised): 32 s on 4 vCPUs (AMD EPYC).", "PBEsol+U single point (30 atoms, 45 k-points, spin-polarised): 30 s on 16 vCPUs (AMD EPYC).", "PBEsol+U relaxation (30 atoms, 16 k-points, spin-polarised, 6 steps): 24 s on 16 vCPUs (AMD EPYC).", "PBEsol+U single point with band energies, 2 runs (30 atoms, 45 k-points, spin-polarised): 52 s (bands at 35 k-points) and 2.0 min (bands at 84 k-points) on 16 vCPUs (AMD EPYC).", "PBEsol+U DFPT permittivity and Born charges with their ground state (30 atoms, 36 k-points, further k-points of its own for the field's response, spin-polarised): 1.8 min on 16 vCPUs (AMD EPYC).", "phonopy, phonon spectrum and thermal properties from given force constants (30 atoms): 13 s on 4 vCPUs (Intel Xeon).", "phonopy, phonon density of states from given force constants (30 atoms): 4 s on 4 vCPUs (Intel Xeon).", "phonopy, phonon dispersion from given force constants (30 atoms): 5 s on 4 vCPUs (Intel Xeon).", "Together these used 128 vCPU-hours."]}}